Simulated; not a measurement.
{"material": "amorphous Si₄O₅N₂", "defect": "Y in place of Si", "method": "These results are calculated by density functional theory, in the hybrid HSE06 unless a key names another functional. The film is modelled by 6 periodic cells, with no surface, which were chosen from 32 for a low energy, a wide gap and few dangling bonds. First learned NEP potentials quenched them from the melt at about 4 K/ps and a chosen density, with springs against gas molecules, and the learned PET-MAD-S 1.6 annealed those. r²SCAN then aged each by keeping whichever of over 100 local disturbances lowered it, and r²SCAN+rVV10 relaxed it to zero stress. Plain r²SCAN then relaxed its atoms once more. Each site is a random Si atom of a cell. The film only relaxes about the defect, and isn't melted or annealed with it, so an impurity that was there during growth may be bonded otherwise. Our plane-wave PAW DFT code relaxed each charge at fixed volume and spin, first in r²SCAN (500 eV) from distorted starts and from the neighbouring charges' structures, and then in HSE06 (450 eV) from the best of those, at the k-point (¼, ¼, ¼), with Γ too for the band edges. Spin–orbit coupling and zero-point motion are left out. Charged cells have Kumagai and Oba's correction, and vertical levels that of Gake et al., both in our own code, with the film's dielectric constants from perturbation theory in r²SCAN, at Γ in one to three of its cells.", "known_error": "In our tests, mostly on vacancies, H and main-group guests in oxides and nitrides, a site's thermodynamic level in HSE06 moved by 0.05 eV in VASP at the same structures (root mean square), by 0.2 in a cell four times as large, and by 0.2 with 60% more starts, which moved a mean of six sites by 0.1. Most hardly moved, and a few by 1 eV or more. Those starts moved HSE06's vertical levels by 0.4 eV, and formation energies in both HSE06 and r²SCAN by 0.2, apart from two sites in Si₃N₄. Where we compared them, HSE06's gaps of such cells lay from about 1.5 eV under measured ones (SiO₂ and AlN) to about 1 over (Nb₂O₅), so whether a level near an edge is in a real film's gap isn't settled.", "check_against_measurements": "We found no measured level of an identified defect in an amorphous nitride. In HSE06, eleven vertical levels in amorphous oxides were 0.9 eV from measured absorption, photoemission and detrapping energies (root mean square), which misses our bar of 0.6, though an absorption also has the attraction that these leave out. The error in a change was 1.2 eV, against 2.1 for predicting none. HSE06's thermodynamic levels in two silicate glasses failed against redox potentials in melts: under 80% of pairs were in order, and changes were worse than predicting none. A melt compensates each charge and these cells don't, and the errors follow the defect's charge, by about 1 eV for each unit.", "warnings": ["Some of these results are doubtful; see the notes after them."], "definitions": "A level is the Fermi level at which two relaxed charges are equal in energy, whatever barrier lies between them. A vertical level keeps the atoms of its first charge, and has no attraction between electron and hole. Each method's edges are its own highest filled and lowest empty levels of the same cell with nothing added. They can be tail states, and they and the film's own traps can lie on the miscoordinated atoms that a fast quench leaves. U is the level at which a charge gains an electron less that at which it loses one. It is given only at sites where every carrier is on or beside the defect, and the spin on the Y changes in both steps with no bond between anions made or broken, so its mean needn't be the difference of the mean levels. A carrier counts as spread if under about half of it lies in a sphere of 15 atoms' volume. So small a cell can't hold a shallow, hydrogen-like state. A state with no unpaired electron is spin-restricted. Each method has its own state of each charge, which is the lowest that it found, except that one with a spread carrier has to be 0.7 eV lower to count, and one with a carrier trapped elsewhere 0.5 eV. Charges that weren't tried can be lower, as the film itself can trap further carriers. A bond is any contact within 0.45 Å of the covalent radii's sum that no third atom bridges at over 80°. Formation energies have the Fermi level at the method's own valence edge, and exchange atoms with hcp Y and Si. They leave out what the glass itself gained, where undoing the defect shows a gain. If the Y held all the change, its formal valence would be the charge plus 4. An atom's spin or share is that in its Voronoi cell.", "charges_tried": ["0", "−1"], "site": "5 of 6", "place_angstrom": [8.71, 5.83, 6.33], "bonds_of_the_Si_that_was_there_in_r2scan": "O at 1.62, N at 1.68, N at 1.70, O at 1.74 Å", "the_host_cells_atoms_by_number_of_bonds_in_r2scan": {"N": {"2": 1, "3": 19}, "O": {"2": 49, "3": 1}, "Si": {"4": 40}}, "structure_before_relaxing_made_from_the_r2scan_host": {"lattice_angstrom": [[11.436, -0.091, 0.064], [-0.092, 11.406, 0.148], [0.065, 0.148, 11.152]], "positions_angstrom": {"N1": [10.45, 8.49, 7.92], "N2": [9.74, 11.21, 1.17], "N3": [2.96, 6.52, 1.05], "N4": [5.6, 7.33, 1.32], "N5": [2.16, 5.39, 9.82], "N6": [3.51, 3.82, 0.92], "N7": [4.33, 5.38, 3.16], "N8": [11.22, 1.05, 9.98], "N9": [2.45, 9.31, 1.1], "N10": [0.33, 5.61, 5.06], "N11": [7.03, 7.51, 9.93], "N12": [4.31, 1.19, 1.29], "N13": [8.2, 6.93, 7.5], "N14": [7.2, 0.73, 1.1], "N15": [5.28, 9.98, 1.99], "N16": [6.26, 11.31, 6.02], "N17": [2.19, 2.65, 9.19], "N18": [9.1, 6.66, 4.91], "N19": [1.09, 6.95, 7.54], "N20": [9.8, 6.37, 9.81], "O21": [4.19, 5.6, 5.84], "O22": [6.23, 3.07, 0.58], "O23": [2.22, 8.06, 9.94], "O24": [4.86, 5.73, 10.52], "O25": [0.94, 4.33, 7.57], "O26": [7.29, 8.11, 3.23], "O27": [6.69, 2.39, 7.07], "O28": [11.41, 8.08, 5.4], "O29": [8.11, 5.45, 2.86], "O30": [5.93, 6.0, 7.82], "O31": [3.61, 6.83, 8.09], "O32": [10.62, 11.05, 7.28], "O33": [7.74, 1.95, 4.75], "O34": [1.38, 9.65, 6.94], "O35": [5.77, 0.77, 3.4], "O36": [5.89, 3.79, 4.95], "O37": [8.21, 4.31, 6.11], "O38": [3.22, 10.98, 3.24], "O39": [0.96, 0.05, 1.4], "O40": [11.27, 3.72, 9.96], "O41": [10.38, 4.05, 3.48], "O42": [2.35, 0.18, 10.29], "O43": [8.47, 3.08, 1.95], "O44": [10.83, 7.11, 2.96], "O45": [11.01, 2.24, 1.1], "O46": [3.73, 8.16, 3.11], "O47": [1.71, 4.38, 3.02], "O48": [0.44, 7.33, 0.61], "O49": [10.23, 5.76, 7.17], "O50": [0.22, 10.03, 10.8], "O51": [4.71, 2.51, 9.94], "O52": [1.6, 0.58, 7.84], "O53": [6.08, 8.7, 7.55], "O54": [3.87, 2.71, 3.37], "O55": [4.31, 1.54, 7.54], "O56": [10.2, 5.16, 1.26], "O57": [7.99, 11.05, 3.52], "O58": [0.58, 2.87, 4.9], "O59": [8.27, 10.01, 7.29], "O60": [7.67, 9.54, 1.24], "O61": [1.11, 0.33, 5.26], "O62": [4.05, 4.14, 7.96], "O63": [9.16, 7.47, 0.86], "O64": [9.38, 10.39, 9.61], "O65": [6.46, 6.28, 4.73], "O66": [7.49, 5.68, 11.44], "O67": [6.15, 11.28, 8.44], "O68": [10.83, 0.9, 3.4], "O69": [8.9, 2.52, 10.7], "O70": [1.83, 1.58, 3.05], "Si71": [0.71, 1.43, 4.19], "Si72": [5.82, 1.01, 7.18], "Si73": [3.29, 4.06, 2.65], "Si74": [7.16, 3.13, 5.7], "Si75": [1.98, 7.77, 0.42], "Si76": [6.14, 6.56, 11.08], "Si77": [6.46, 8.71, 1.93], "Si78": [10.53, 6.76, 1.38], "Si79": [0.43, 4.24, 4.03], "Si80": [8.2, 10.95, 1.85], "Si81": [5.21, 5.24, 4.64], "Si82": [10.77, 6.86, 4.54], "Si83": [9.67, 10.0, 8.05], "Si84": [0.43, 5.59, 6.76], "Si85": [7.76, 6.69, 3.84], "Si86": [3.83, 2.69, 8.61], "Si87": [10.4, 10.98, 10.72], "Si88": [9.7, 7.01, 8.34], "Si89": [2.21, 6.85, 8.86], "Si90": [10.54, 2.49, 10.7], "Si91": [0.77, 11.15, 6.87], "Si92": [4.67, 2.62, 0.38], "Si93": [5.69, 0.29, 1.81], "Si94": [3.62, 9.64, 2.38], "Si95": [0.4, 8.38, 6.9], "Si96": [3.38, 1.22, 2.77], "Si97": [1.27, 4.06, 9.17], "Si98": [7.68, 2.35, 0.74], "Si99": [6.68, 10.19, 7.3], "Si100": [4.44, 5.62, 7.44], "Si101": [7.05, 0.5, 4.37], "Si102": [8.53, 6.79, 10.74], "Si103": [6.75, 7.35, 8.24], "Si104": [4.18, 6.84, 2.22], "Si105": [1.48, 10.52, 0.4], "Si106": [1.43, 1.13, 9.33], "Si107": [9.27, 4.42, 2.36], "Si108": [3.35, 5.38, 11.11], "Si109": [11.04, 0.76, 1.8], "Y110": [8.71, 5.83, 6.33]}}, "gap_in_hse06_ev": 5.08, "gap_in_r2scan_ev": 4.14, "levels": [{"charges": "0/−1", "above_valence_edge_in_hse06_ev": 1.37, "below_conduction_edge_in_hse06_ev": 3.71, "above_valence_edge_in_r2scan_ev": 0.82, "notes_on_hse06": ["Here a carrier lies mainly on the film's atoms beyond the defect's first neighbours at charge 0, in a trap that the film has anyway or that the defect made."]}], "states_in_hse06": [{"charge": "0", "unpaired_electrons": 1, "carriers": "some trapped elsewhere in the film", "lowest_of_the_charges_tried_at_fermi_levels": "below 1.37 eV", "formation_energy_in_r2scan_ev": -0.29, "bonds_of_the_added_Y": "O at 2.07, N at 2.22, N at 2.23, O at 2.32, O at 2.38, O at 2.47 Å", "atoms_with_most_spin": [{"atom": "N20", "spin": 0.64, "from_the_added_atom_angstrom": 3.7, "bonds": "Si at 1.66, Si at 1.67 Å"}, {"atom": "N13", "spin": 0.29, "from_the_added_atom_angstrom": 2.2, "bonds": "Si at 1.64, Si at 1.64, Y at 2.22 Å"}], "unpaired_electrons_tried_in_either_method": [1], "starts": {"HSE06": 3, "r²SCAN": 9}, "largest_force_ev_per_angstrom": 0.017, "relaxed_positions_of_atoms_that_moved_over_0.15_angstrom": {"N1": [10.69, 8.63, 7.97], "N11": [6.94, 7.59, 10.15], "N13": [8.32, 7.42, 7.85], "N16": [6.16, 11.16, 5.99], "N18": [9.14, 6.97, 4.85], "N19": [1.29, 7.01, 7.5], "N20": [9.63, 6.43, 9.79], "O21": [4.48, 5.43, 5.9], "O23": [2.37, 8.02, 9.93], "O27": [6.58, 2.3, 6.84], "O30": [6.19, 6.07, 7.82], "O31": [3.81, 6.76, 8.11], "O33": [7.77, 1.61, 4.59], "O34": [1.53, 9.74, 6.86], "O35": [5.67, 0.63, 3.4], "O36": [6.16, 3.73, 4.71], "O37": [8.55, 3.73, 5.94], "O44": [11.02, 7.08, 2.95], "O49": [10.34, 5.96, 7.32], "O53": [6.06, 8.79, 7.71], "O57": [7.87, 10.8, 3.44], "O60": [7.57, 9.5, 1.12], "O62": [4.27, 4.12, 8.07], "O65": [6.61, 6.23, 4.75], "Si74": [7.32, 2.86, 5.5], "Si81": [5.38, 5.14, 4.58], "Si85": [7.87, 6.81, 3.79], "Si88": [9.87, 7.2, 8.34], "Si89": [2.37, 6.83, 8.83], "Si95": [0.6, 8.45, 6.87], "Si100": [4.67, 5.56, 7.49], "Si101": [6.96, 0.25, 4.32], "Si102": [8.44, 6.9, 10.86], "Si103": [6.8, 7.54, 8.46], "Y110": [8.21, 5.71, 6.44]}}, {"charge": "−1", "unpaired_electrons": 0, "lowest_of_the_charges_tried_at_fermi_levels": "above 1.37 eV", "formation_energy_in_r2scan_ev": 0.52, "correction_included_in_hse06_ev": 0.21, "bonds_of_the_added_Y": "O at 2.10, N at 2.17, N at 2.23, O at 2.29, O at 2.39, O at 2.47 Å", "unpaired_electrons_tried_in_either_method": [0], "starts": {"HSE06": 1, "r²SCAN": 7}, "largest_force_ev_per_angstrom": 0.016, "relaxed_positions_of_atoms_that_moved_over_0.15_angstrom": {"N1": [10.65, 8.62, 7.95], "N11": [6.98, 7.58, 10.13], "N13": [8.3, 7.51, 7.76], "N16": [6.13, 11.19, 5.99], "N18": [9.14, 6.98, 4.79], "N19": [1.26, 7.0, 7.5], "N20": [9.83, 6.56, 9.91], "O21": [4.47, 5.46, 5.89], "O27": [6.56, 2.33, 6.84], "O30": [6.17, 6.11, 7.81], "O31": [3.78, 6.78, 8.1], "O33": [7.74, 1.64, 4.6], "O34": [1.51, 9.72, 6.86], "O35": [5.66, 0.63, 3.39], "O36": [6.12, 3.74, 4.7], "O37": [8.51, 3.78, 5.95], "O44": [11.07, 7.02, 2.94], "O49": [10.28, 5.96, 7.35], "O53": [6.03, 8.84, 7.76], "O57": [7.86, 10.83, 3.45], "O59": [8.31, 10.18, 7.21], "O60": [7.58, 9.52, 1.11], "O62": [4.25, 4.14, 8.05], "O63": [9.17, 7.46, 1.04], "Si74": [7.3, 2.9, 5.5], "Si81": [5.37, 5.17, 4.58], "Si85": [7.87, 6.81, 3.75], "Si88": [9.79, 7.19, 8.42], "Si100": [4.66, 5.59, 7.48], "Si101": [6.94, 0.27, 4.33], "Si103": [6.84, 7.58, 8.45], "Y110": [8.2, 5.8, 6.43]}}], "notes_on_the_results": {"warnings": ["HSE06 often shares a hole between two O in silica, as at five of our six sites of Al there, where spin resonance finds it on one."]}}